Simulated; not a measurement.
{"property": "XPS core-level shifts at a defect", "host": "monoclinic HfO₂", "formula": "HfO2", "space_group": "P2_1/c", "defect": "Sn on a site of Hf next to a vacancy of O", "symbol": "Sn_Hf–v_O(0)", "charge": 0, "series": ["Core-level shifts of Sn in monoclinic HfO₂", "Core-level shifts of the host's atoms around a guest on a site of Hf next to a vacancy of O in monoclinic HfO₂"], "method": "Every value is calculated by DFT, and not measured, in the plane-wave PAW program VASP 6.6.1. The cell has 144 sites, on a lattice from r²SCAN in our DFT code, with one mean-value k-point, a cutoff of 410 eV and the PAW files Hf_sv_GW, O and Sn_d. The start is the lowest state of this charge in an earlier search of many sites, shapes and spins, in r²SCAN and HSE06. Its relaxation is in the meta-GGA r²SCAN, as a closed shell. That state's bonds, charges and core levels are used to choose at most three atoms, within 5.5 Å of the defect. On that structure, r²SCAN, the screened hybrid HSE06 and the GGA PBEsol give each one's binding energy as the difference of two total energies (ΔSCF), without and with a whole core hole. Its electron leaves the cell, the valence electrons relax, and the atoms and the other core electrons are held. The hole has no spin, and there is no spin–orbit coupling. Such an energy holds a constant of the PAW file, so only its shift is given, from a reference in the same supercell. Our own code aligns each cell with the perfect one by its far atoms' core levels, and takes out the potential of a charged defect's images, as Kumagai and Oba's point charges (Phys. Rev. B 89, 195205) in the crystal's calculated static permittivity. Bader charges are from critic2, with the smooth valence density summed in the whole density's basins, so they can differ from all-electron ones. The warm-ups start from neutral atoms' density, which in a charged cell draws a harmless warning from VASP's mixer (BRMIX).", "definitions": "A positive shift is to a higher binding energy. It's that between two peaks of one sample, with one Fermi level, in the limit of few defects. A defect that moves the Fermi level also moves all the peaks together, which isn't counted. A charged defect's own potential is counted, with no screening by free carriers or by a nearby defect of the other sign. The initial-state part is from the Kohn–Sham core level in the ground state, and the screening part is the rest, which is negative where the electrons screen the hole better than at the reference. The final state is the one that an SCF with a closed shell reached, and there are no satellites, widths or intensities. Few atoms lie beside a dilute defect, so a shift doesn't show that its peak could be seen. A small v is a vacancy.", "lab_check": "This method missed its lab check, whose mark was a mean miss of 25%. On 36 shifts of a host's atom with one or two known bonds changed, r²SCAN's mean miss was 0.63 eV, or 56% of the measured shifts' mean size (59% in HSE06 and 52% in PBEsol). Of the 34 that were measured at 0.3 eV or more, it gave 33 the right sign and 1 almost no shift, but it gave the smaller shift of Si–H in silicon the wrong sign. All are lines of O, C, Si, Ge or As, so no metal's line was checked, and none was measured at a lone defect in a bulk crystal. They are of the same bond at a surface, at an interface or in a film, where its strain, screening and charge differ. Our shift was too large in 13 of the 14 where our defect was charged (mostly O–H), and too small in 15 of the 22 where it was neutral. On 6 shifts between two forms of a guest, mostly in heavily doped or implanted samples, r²SCAN's mean miss was 2.55 eV (89%), with every sign right. Most of that miss is from two shifts in SiO₂ between forms of opposite charge, which it made about 2.5 times too large.", "known_error": "In our tests in r²SCAN, a cell about twice as large moved 35 shifts at 16 charged defects by a mean 0.02 eV (1.5% of their mean size) and at most 0.08, and 12 shifts at 6 neutral ones by a mean 0.04 eV (6%) and at most 0.15, at a deep defect in silicon. A cutoff of 600 eV with harder PAW files for the light elements moved 20 shifts by a mean 0.01 eV (0.7%). Like atoms' core levels in the perfect cells differ by up to 0.04 eV, and mostly by under 0.01, so a shift of under 0.1 eV means little. Searching 61 defects again, with three times the random moves, found a lower state at 7 of their 183 stable charges (4%).", "notes": ["In our tests on a few gas molecules, this PAW file for Hf, with its frozen core, made Hf 4f shifts from the HfO₂ molecule's line about 0.3 eV (19%) larger than all-electron ΔSCF's in PySCF."], "lines": [{"line": "Sn 3d", "atom": "Sn1", "which": "the defect's own Sn", "neighbours_in_r²SCAN": "5 O at 2.12 to 2.38 Å", "Bader_charge_in_r²SCAN_e": 1.48, "against": "the line of Sn_Hf(0) in the same crystal", "shift_eV": {"r²SCAN": -0.74, "HSE06": -0.77, "PBEsol": -0.68}, "agreement_between_methods": "The three methods agree on the sign. They span 0.09 eV, or 12% of their mean size.", "parts_in_r²SCAN_eV": {"initial_state": -0.43, "screening": -0.31}, "alignment_and_images_included_in_r²SCAN_eV": -0.03, "reference_sites_in_r²SCAN": [{"neighbours": "7 O at 2.04 to 2.39 Å", "Bader_charge_e": 2.56}]}, {"line": "O 1s", "atom": "O9", "which": "the O whose bonds the defect changes most, or one of several such, which is on or near a site of its own, 2.4 Å from the nearest part of the defect", "neighbours_in_r²SCAN": "3 Hf at 2.14 to 2.24 Å and 1 Sn at 2.38 Å", "Bader_charge_in_r²SCAN_e": -1.34, "against": "the line of O on the same kind of site in the perfect crystal", "shift_eV": {"r²SCAN": -0.45, "HSE06": -0.48, "PBEsol": -0.45}, "shift_from_the_mean_line_of_all_its_sites_eV": {"r²SCAN": -0.21, "HSE06": -0.22, "PBEsol": -0.21}, "agreement_between_methods": "The three methods agree on the sign. They span 0.03 eV, or 7% of their mean size.", "parts_in_r²SCAN_eV": {"initial_state": -0.23, "screening": -0.22}, "alignment_and_images_included_in_r²SCAN_eV": -0.01, "reference_sites_in_r²SCAN": [{"is_this_atom's": true, "share": 0.5, "neighbours": "4 Hf at 2.14 to 2.25 Å", "Bader_charge_e": -1.35, "shift_from_the_mean_eV": 0.24}, {"share": 0.5, "neighbours": "3 Hf at 2.04 to 2.14 Å", "Bader_charge_e": -1.29, "shift_from_the_mean_eV": -0.24}]}, {"line": "Hf 4f", "atom": "Hf3", "which": "the Hf whose bonds the defect changes most, or one of several such, which is on or near a site of its own, 2.2 Å from the nearest part of the defect", "neighbours_in_r²SCAN": "6 O at 2.02 to 2.16 Å", "Bader_charge_in_r²SCAN_e": 2.58, "against": "the line of Hf in the perfect crystal", "shift_eV": {"r²SCAN": 0.21, "HSE06": 0.24, "PBEsol": 0.22}, "agreement_between_methods": "The three methods agree on the sign. They span 0.03 eV, or 13% of their mean size.", "parts_in_r²SCAN_eV": {"initial_state": 0.36, "screening": -0.15}, "alignment_and_images_included_in_r²SCAN_eV": -0.01, "reference_sites_in_r²SCAN": [{"neighbours": "7 O at 2.04 to 2.25 Å", "Bader_charge_e": 2.65}]}], "structure_in_r²SCAN": {"shape": "One Sn lies 0.46 Å from a 7-fold site of Hf, with 5 O at 2.12 to 2.38 Å. A 3-fold site of O is empty, 1.60 Å from the Sn. The empty site of O is of kind 2 of 2, which has 3 Hf at 2.04 to 2.14 Å in the perfect crystal.", "largest_force_eV_per_Å": 0.03, "triplet_above_the_closed_shell_at_this_structure_and_k_point_eV": 2.69, "nearest_and_most_shifted_atoms": {"columns": "atom, x, y and z (Å from the defect's middle), Bader charge (e), and initial-state shift (eV; Hf 4f, O 1s and Sn 3d) from its own site in the perfect crystal, or for one of the defect's own atoms from its reference", "rows": ["Sn1 -0.676 0.419 -0.086 +1.48 -0.43", "O2 0.090 2.227 -0.887 -1.29 -0.10", "Hf3 1.906 -2.029 -0.679 +2.58 +0.36", "O4 -0.227 1.326 1.915 -1.29 -0.13", "O5 -1.752 -0.821 -1.637 -1.33 -0.09", "Hf6 1.459 0.279 2.118 +2.56 +0.00", "O7 2.788 -0.896 0.941 -1.39 +0.42", "O8 -2.164 -0.979 1.035 -1.33 -0.12", "O9 -2.491 1.697 0.764 -1.34 -0.23", "O10 1.072 -1.225 -2.443 -1.31 +0.20", "O11 0.101 -2.929 -0.831 -1.31 +0.20", "O12 0.267 -1.299 2.646 -1.31 +0.08", "O13 -2.252 1.781 -1.942 -1.32 -0.58", "O14 2.449 1.759 0.801 -1.36 +0.11", "O15 3.426 -0.818 -1.611 -1.36 +0.06", "Hf16 -3.270 -1.922 -0.618 +2.65 -0.12", "Hf17 -0.628 2.799 -2.792 +2.65 -0.22", "Hf18 -2.826 0.246 -3.213 +2.65 -0.21", "O19 2.905 -3.462 -1.816 -1.34 +0.37"]}, "references": {"Sn_Hf(0)": "One Sn lies on a 7-fold site of Hf, with 7 O at 2.04 to 2.39 Å."}, "primitive_cell_Å": ["5.1136 0.0000 -0.0068", "0.0000 5.1816 0.0000", "-0.8647 0.0000 5.2237"], "supercell_matrix": [[-1, 2, -1], [1, 2, 1], [2, -1, -1]], "nearest_image_Å": 12.4}, "run_times": ["r²SCAN relaxation in VASP, with core levels and a triplet's single point, 2 runs (143 to 144 atoms): 1,025 to 1,068 s each on 16 vCPUs (AMD EPYC).", "r²SCAN relaxation of the perfect cell in VASP, with core levels and Bader charges (144 atoms): 341 s on 16 vCPUs (AMD EPYC).", "r²SCAN single point in VASP, and its Bader charges in critic2, 3 runs (143 to 144 atoms): 270 to 313 s each on 16 vCPUs (AMD EPYC).", "r²SCAN single points without a core hole and with each, in VASP, from a semilocal warm-up, 4 runs (143 to 144 atoms): 508 to 897 s each on 16 vCPUs (AMD EPYC, Intel Xeon).", "HSE06 single point without a core hole, in VASP, from a semilocal warm-up, 3 runs (143 to 144 atoms): 1,096 to 1,899 s each on 16 vCPUs (AMD EPYC, Intel Xeon).", "HSE06 single point with a core hole, in VASP, from a semilocal warm-up, 7 runs (143 to 144 atoms): 1,254 to 1,667 s each on 16 vCPUs (AMD EPYC, Intel Xeon).", "PBEsol single points without a core hole and with each, in VASP, from a semilocal warm-up, 4 runs (143 to 144 atoms): 199 to 549 s each on 16 vCPUs (AMD EPYC, Intel Xeon).", "PBEsol single point without a core hole, in VASP, from a semilocal warm-up (144 atoms): 222 s on 16 vCPUs (AMD EPYC)."]}